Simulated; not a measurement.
{"formula": "LuCoGa5", "space_group": "P4/mmm", "property": "optical response and colour of a metal", "method": {"name": "r²SCAN", "program": "dft", "known_error": "In our tests on 21 metals, its reflectance near 633 nm missed the measured one by 4 percentage points in the median, but by 19 to 28 in copper, TiN and AuAl₂, and in an earlier test by 38 in VN."}, "notes": ["The spectrum is that of independent particles, without local fields or spin–orbit coupling. The free electrons' damping isn't calculated, but taken as 0.1 eV. The transitions between bands are smeared by 0.1 eV, and their lifetimes, which would smooth peaks and dips, are left out.", "A reflectance is a flat surface's at normal incidence, and the colour is that of its mirror reflection in daylight. They and ε are means over polarisations. The film is free-standing and has that mean ε, and the sunlight is AM1.5G. The sphere is far smaller than the wavelength, and a value for a range is a mean over photon energy. The dip is the lowest clear local minimum from 390 to 750 nm, and its place is only rough.", "The lowest plasmon is taken as the first energy at which ε₁ rises through zero with an ε₂ under 2, or under 5 if that zero is sharp. The strongest peak of energy loss can lie far higher. Over 8 eV ε₁ often grazes zero, so the plasmon can be many eV wide, and another zero could have counted. Its energy hasn't been tested against measurement."], "values": {"unscreened_plasma_energy_of_free_electrons_eV": 4.86, "least_unscreened_plasma_energy_over_polarisations_eV": 3.76, "polarisation_of_plasmon_and_onset": "across c", "lowest_plasmon_eV": 15.08, "interband_onset_eV": null, "reflectance_percent": {"450 nm": 63, "550 nm": 52, "633 nm": 51, "650 nm": 51}, "permittivity_at_633_nm": {"ε1": 7.3, "ε2": 22}, "dip_in_reflectance": {"wavelength_nm": 610, "reflectance_percent": 51}, "interband_ε2": {"0.5 eV": 36, "0.75 eV": 34, "1 eV": 28, "1.25 eV": 24, "1.5 eV": 23, "2 eV": 22, "3 eV": 23, "5 eV": 8.2}, "colour_CIELAB": {"L*": 78, "a*": 1, "b*": -8, "C*": 8}, "sunlight_absorbed_by_an_opaque_piece_percent": 42, "daylight_through_a_10_nm_film_percent": 17, "width_of_hyperbolic_range_eV": 0.0, "absorption_of_a_small_sphere_in_water_um2_per_um3": {"400 to 700 nm": 9.1, "700 to 1350 nm": 5.2}, "mean_interband_ε2_from_800_to_2500_nm": 28}, "structure": {"cell": {"a": 4.143, "c": 6.67}, "sites": [["Lu", "1a", 0, 0, 0], ["Co", "1b", 0, 0, 0.5], ["Ga", "1c", 0.5, 0.5, 0], ["Ga", "4i", 0, 0.5, 0.3085]], "relaxed_in": "r²SCAN", "starting_structure": "a calculated one from the Materials Project"}, "ground_state": {"method": "r²SCAN", "program": "dft", "energy_above_hull_meV_per_atom": 0, "magnetic_order": "none"}, "notes_on_the_results": {"notes": ["The free electrons' plasma energy is 4.86 eV (5.3 across c and 3.8 along c). The plasmon is given for light polarised across c, where the crystal conducts best. That polarisation's ε₁ first rises through zero at 1.44 eV, but with an ε₂ of 21 that is too damped to count as a plasmon. The lowest zero that is sharp, or has little loss, is the plasmon at 15.08 eV.", "Up to 8 eV, the mean ε₂ of the transitions between bands has a local peak of 33 at 2.6 eV. For light polarised across c, the ε₂ of the transitions between bands is already over 1 at 0.3 eV, the lowest energy that is looked at, so no onset is given. A clear window, in which it stays under 1 just above the plasmon, is looked for only where the plasmon lies under 5 eV.", "At 633 nm, depending on the polarisation, it reflects 48% across c and 57% along c, a contrast of 9 points.", "The absorption of a small sphere of it in water has no strong, clear peak between 0.5 and 5 eV, but rises to 64 μm² per μm³ by 5 eV. The sphere's plasmon needs ε₁ near −3.5 and a small ε₂.", "From 0.67 eV to 1.44 eV, ε₁ is negative for one polarisation and positive for another, and that is the widest of several such stretches. But to count as hyperbolic it has to be larger in size than ε₂ in both, and no such range is 0.05 eV wide. Within that stretch it comes nearest at 1.08 eV, where ε is −9.8 + 25i across c and 12 + 32i along c."]}, "run_times": {"this_property": ["r²SCAN single point with independent-particle optics (7 atoms, 512 k-points, 45 empty bands): 5.1 min on 4 vCPUs (AMD EPYC)."]}}